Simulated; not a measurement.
{"step": "Mo(N(CH3)2)2* + O* → Mo(CH3NCH2)(N(CH3)2)* + OH*", "face": "Mo(111)", "about": "Part of a network of reactions for the thermal atomic layer deposition of Mo on itself. The slab was cut from the crystal at rev-vdW-DF2's lattice (a = 3.149 Å), and is 9.7 Å thick, with its lowest 50% of atoms held. In rev-vdW-DF2 its surface energy is 8% above that of the lowest face that was tried, (110). In rev-vdW-DF2's tests of this slab with Cl, CO and an adatom, a finer k-mesh than the energies' moved an energy of adsorption by up to 0.03 eV (1.5%), a wider cell (where the site was the same) by 0.010 eV (0.6%), and more held layers by 0.06 eV (3.7%), where the percentages are of those energies' mean size.", "method": "Plane-wave PAW DFT in our DFT code. rev-vdW-DF2 made the structures and vibrations, from starts that learned potentials proposed, and r²SCAN+rVV10, optB88-vdW and RPBE are single points on those structures. optB88-vdW is close kin to rev-vdW-DF2, so their agreement shows little, and RPBE has no dispersion, so it binds large fragments too weakly. A star marks what is adsorbed. Each fragment is alone in its cell on a clean face, where a film that grows is crowded and rough. Energies are electronic, with no zero-point energy unless they say so. The slab is Mo84, with its lowest 42 atoms held, in a cell of 1.20 nm² by 27.5 Å, with a dipole correction. Its k-mesh is 2×2 shifted for structures and 3×3 shifted for energies, which are extrapolated from a Gaussian smearing of 0.2 eV. Each energy had a search for lower electronic states. rev-vdW-DF2's also tested for a magnet, and the other methods have spin only where it found one. Wavenumbers are with the slab held still, so by the reduced mass the stretch of a bond to one of its atoms is too low, by up to about half where that atom is much the lighter. Reactants and products are each at their lowest found, and apart, from runs that aren't among those timed here. Atoms count as bonded within 1.22 times the sum of their covalent radii plus 0.1 Å, and hollows of different stacking aren't told apart.", "search": "The learned potential PET-MAD began 18 scans and 40 guesses with the bonds half made, and refined the lowest, which it also tried at 24 other places. Another learned potential climbed from 32 copies of the lowest tops. DFT tried 1 of the lowest paths, and a lower one may exist. Moves between sites and conformers are taken to be faster than the step. One calculator jumped between all these structures, which is the likely cause of any warning on its trajectory's energy.", "known_errors": ["Against 15 barriers of small molecules on Ru, Rh, Ir and NiAl, derived from measurements (three are those of functionals that match molecular beams, one of them RPBE), the mean absolute error was 0.41 eV (46% of the mean size) in rev-vdW-DF2, 0.50 (55%) in r²SCAN+rVV10, 0.35 (39%) in optB88-vdW and 0.16 (18%) in RPBE. On average rev-vdW-DF2 put the 7 from the gas 0.56 eV (77%) too low, the 5 splittings on the surface 0.29 eV (31%) too low and the 3 recombinations 0.28 eV (22%) too high. In rev-vdW-DF2, 29 differences between them of over 0.2 eV (0.87 on average) were 58% off, and 86% had the right sign. So rev-vdW-DF2 missed our pass mark (0.2 eV and 25%, with differences under 50% off and 85% right in sign). RPBE met it. Trends between faces are barely tested. No measured case had a halogen, a precursor or a large ligand, or was on Mo or a silicide.", "In all 26 whole reactions that were checked against tabulated enthalpies (of metal halides, carbonyls and RuO₄), all four methods put the way from the gaseous precursor to the film too far uphill, by a mean 1.6 to 1.9 eV a molecule (47% to 57% of the mean size). Their spread doesn't show this error, and how it's shared among the steps is unknown.", "A random 162 steps were searched again on PET-MAD alone, about three times as hard and from another seed. In rev-vdW-DF2 its top was over 0.1 eV lower (about 14% of a typical barrier) in 24, and that much higher in 11. Only 10 of the lower ones were converged saddles that lead to the products, and those were at most 0.5 eV lower.", "As a test of the program alone, VASP made r²SCAN+rVV10 single points on the same structures for 1099 steps of smaller fragments without spin. Its barriers differed from our DFT code's by a mean 0.004 eV (0.6% of their mean size), and by at most 0.03."], "outcome": "The top is a saddle that was converged on DFT's forces, with a negative curvature along its mode. DFT relaxations from its two sides gave the structures before and after it. Those could stop at 0.05 eV/Å, so either may be a shelf and no true minimum.", "top_above_the_reactants_eV": {"rev-vdW-DF2": 0.9, "r²SCAN+rVV10": 0.93, "optB88-vdW": 0.95, "RPBE": 0.85, "range": "0.10 eV, 11% of their mean size (0.05 eV without RPBE)"}, "reaction_energy_eV": {"rev-vdW-DF2": 0.45, "r²SCAN+rVV10": 0.36, "optB88-vdW": 0.54, "RPBE": 0.41, "range": "0.18 eV, 41% of their mean size (0.18 eV without RPBE)", "signs": "agree"}, "rates": {"about": "By transition-state theory, at kT/h over the highest in free energy of the top and the two sides, with no tunnelling, diffusion or count of equivalent paths. Where two fragments meet, a constant is per site, and is to be multiplied by both coverages. The adsorbate's atoms vibrate harmonically on a rigid slab, with imaginary modes and those under 50 cm⁻¹ raised to that, which understates the entropy of what is loosely bound.", "°C": [200, 300, 400], "forward": {"rev-vdW-DF2_zero_point_change_to_the_top_eV": -0.17, "rev-vdW-DF2_prefactor_over_the_top_at_300_°C_per_s": "3.6e+12", "log10_rate_constant_per_s": {"rev-vdW-DF2": [4.7, 6.1, 7.1], "r²SCAN+rVV10": [4.4, 5.9, 6.9], "optB88-vdW": [4.2, 5.7, 6.7], "RPBE": [5.2, 6.5, 7.5], "range": [1.0, 0.8, 0.8], "range_without_RPBE": [0.5, 0.4, 0.4]}}, "backward": {"rev-vdW-DF2_zero_point_change_to_the_top_eV": -0.07, "rev-vdW-DF2_prefactor_over_the_top_at_300_°C_per_s": "3.9e+12", "log10_rate_constant_per_s": {"rev-vdW-DF2": [8.6, 9.3, 9.8], "r²SCAN+rVV10": [7.3, 8.2, 8.9], "optB88-vdW": [9.0, 9.6, 10.1], "RPBE": [8.6, 9.3, 9.8], "range": [1.7, 1.4, 1.2], "range_without_RPBE": [1.7, 1.4, 1.2]}}}, "in_rev-vdW-DF2": {"apart": {"Mo(N(CH3)2)2*": "Mo to 7 Mo; N to 1 Mo (×2)", "O*": "O to 4 Mo", "Mo(CH3NCH2)(N(CH3)2)*": "Mo to 7 Mo; C to 1 Mo; H to 1 Mo; N to 1 Mo (×2)", "OH*": "O to 2 Mo"}, "along_the_path": {"before": {"eV_against_the_top_on_the_structures_mesh": -0.78, "parting_C11–H14_Å": 1.1, "forming_H14–O20_Å": 3.38, "bonded": "Mo to 7 Mo; N to 1 Mo (×2); O to 2 Mo"}, "top": {"eV_against_the_top_on_the_structures_mesh": 0.0, "parting_C11–H14_Å": 1.48, "forming_H14–O20_Å": 1.28, "bonded": "Mo to 7 Mo; N to 1 Mo (×2); C to 1 Mo; O to 2 Mo"}, "after": {"eV_against_the_top_on_the_structures_mesh": -0.4, "parting_C11–H14_Å": 2.21, "forming_H14–O20_Å": 0.98, "bonded": "Mo to 7 Mo; N to 1 Mo (×2); C to 1 Mo; O to 2 Mo"}}, "at_the_top": {"bonds_to_the_slab_Å": {"Mo1–Mo(s)": [2.56, 2.62, 2.65, 2.7, 3.01, 3.12, 3.15], "N6–Mo(s)": [2.17], "C11–Mo(s)": [2.35], "N15–Mo(s)": [2.12], "O20–Mo(s)": [2.02, 2.06]}, "own_bonds_Å": {"Mo1–N6": 2.16, "C2–N6": 1.47, "N6–C7": 1.47, "Mo1–N15": 2.17, "C11–N15": 1.45, "N15–C16": 1.47}, "bader_charge_e": -1.39, "bader_charges_e": {"Mo1": 0.56, "C2": 0.3, "N6": -1.11, "C7": 0.3, "C11": 0.02, "N15": -1.1, "C16": 0.31, "O20": -1.1}, "work_function_eV": {"clean": 4.27, "with_it": 3.7}, "d_band_centre_of_the_bonded_atoms_when_clean_eV": -0.17, "largest_move_of_a_slab_atom_Å": 0.21, "wavenumbers_cm-1": "1454i 66 81 103 110 124 145 152 178 190 204 216 233 238 253 274 282 346 367 390 396 483 497 562 571 831 897 973 1007 1033 1063 1080 1099 1114 1117 1149 1194 1238 1320 1374 1382 1396 1407 1416 1420 1423 1430 1433 1440 2871 2874 2884 2923 2931 2940 2944 2980 2981 2987 3016", "structure_Å": "Mo1 0.00 0.00 1.00; C2 -0.27 -2.36 3.02; H3 0.60 -2.71 2.44; H4 -0.87 -3.24 3.31; H5 0.08 -1.87 3.94; N6 -1.08 -1.43 2.21; C7 -2.21 -0.95 3.02; H8 -2.82 -1.80 3.38; H9 -2.85 -0.29 2.42; H10 -1.84 -0.39 3.90; C11 -1.58 2.56 2.38; H12 -2.50 1.97 2.52; H13 -1.46 3.29 3.19; H14 -2.04 3.69 1.54; N15 -0.38 1.77 2.20; C16 0.74 2.21 3.04; H17 0.92 3.29 2.95; H18 0.52 1.97 4.10; H19 1.66 1.69 2.74; O20 -2.52 4.83 1.22; Mo(s) 0.04 0.01 -1.57; Mo(s) -2.45 0.49 -0.69; Mo(s) 1.79 1.96 -0.69; Mo(s) 0.89 -2.47 -0.68; Mo(s) -1.60 -1.95 0.17; Mo(s) -0.72 2.38 0.20; Mo(s) 2.49 -0.47 0.07; Mo(s) -1.60 4.87 -0.63; Mo(s) -4.13 5.30 0.09"}}, "run_times": ["a search for a fragment's poses with the learned potential PET-MAD (103 atoms): 844 s on 16 vCPUs (AMD EPYC).", "a search for a step's saddles with the learned potential PET-MAD (104 atoms): 519 s on 16 vCPUs (AMD EPYC).", "rev-vdW-DF2 search for a saddle and its ends in our DFT code, with the learned potential PET-MAD choosing the steps (104 atoms): 624 s on 16 vCPUs (AMD EPYC).", "rev-vdW-DF2 relaxation of a slab in our DFT code (84 atoms): 71 s on 16 vCPUs (Intel Xeon).", "rev-vdW-DF2 single point on a slab in our DFT code, with a search for lower electronic states, 3 runs (84 to 104 atoms): 73 to 661 s each on 16 vCPUs (AMD EPYC, Intel Xeon).", "r²SCAN+rVV10 single point on a slab in our DFT code, with a search for lower electronic states, 2 runs (84 to 104 atoms): 220 to 312 s each on 16 vCPUs (AMD EPYC, Intel Xeon).", "optB88-vdW single point on a slab in our DFT code, with a search for lower electronic states, 2 runs (84 to 104 atoms): 70 to 83 s each on 16 vCPUs (AMD EPYC).", "RPBE single point on a slab in our DFT code, with a search for lower electronic states, 2 runs (84 to 104 atoms): 80 to 90 s each on 16 vCPUs (AMD EPYC).", "searches for saddles and their ends with a learned potential, and not DFT (104 atoms): 28 s on one shared H100.", "rev-vdW-DF2 force constants of an adsorbate by finite differences in our DFT code, 4 runs (104 atoms): 831 to 2,733 s each on 16 vCPUs (Intel Xeon)."]}